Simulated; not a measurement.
{"formula": "SiCl2", "space_group": "Pnma", "property": "band gap", "method": {"name": "HSE06, without phonons or spin–orbit coupling, but for the values that name the coupling", "program": "dft", "known_error": "In our tests on 150 semiconductors to which it gave 1 to 4 eV, HSE06 missed the measured gap by 0.3 eV on average, and was up to about 1 eV too narrow in ionic ones."}, "notes": ["HSE06's band edges were sought on its k-mesh, at points where the ground state's bands lie at or near their edges, and where its own levels pointed to a narrower gap. So a place that symmetry doesn't fix is usually taken from those bands, and is only rough.", "Coordinates of k are in the reciprocal axes of the conventional cell."], "structure": {"cell": {"a": 6.49, "b": 3.954, "c": 12.7}, "sites": [["Si", "4c", 0.0947, 0.25, 0.0126], ["Cl", "4c", 0.202, 0.25, 0.1645], ["Cl", "4c", 0.3327, 0.25, 0.9065]], "relaxed_in": "r²SCAN+rVV10", "starting_structure": "a calculated one from the Materials Project"}, "values": {"band_gap_eV": 2.77, "gap_type": "indirect", "valence_top_at": "near k = (0.4, 0, 0)", "conduction_bottom_at": "Γ", "least_direct_gap_eV": 2.85, "least_direct_gap_at": "Γ", "band_gap_with_spin_orbit_eV": 2.77}, "ground_state": {"method": "r²SCAN+rVV10", "program": "dft", "energy_above_hull_meV_per_atom": 75, "band_gap_eV": 2.08, "magnetic_order": "none"}, "notes_on_the_results": {"notes": ["Spin–orbit coupling doesn't change the gap in r²SCAN on this structure, and so is taken not to change HSE06's.", "The remaining notes are on the crystal's structure and ground state.", "The crystal's relaxation began in space group P2_12_12_1 with 12 atoms in the primitive cell, and ended within 0.03 Å of the higher symmetry of space group Pnma."]}, "run_times": {"this_property": ["HSE06 single point with band energies (12 atoms, 30 k-points, bands at 4 k-points): 13 s on 16 vCPUs (AMD EPYC).", "r²SCAN single point, 2 runs (12 atoms): 8 s (30 k-points) and 15 s (112 k-points) on 4 vCPUs (AMD EPYC).", "r²SCAN single point with band energies (12 atoms, 30 k-points, bands at 56 k-points): 9 s on 16 vCPUs (AMD EPYC).", "r²SCAN single point with band energies (12 atoms, 30 k-points, bands at 15 k-points): 10 s on 4 vCPUs (AMD EPYC).", "r²SCAN+SOC single point with band energies (12 atoms, 30 k-points, with a search for the band edges over many further k-points): 14 s on 16 vCPUs (AMD EPYC).", "Together these used 12 vCPU-minutes.", "Of these, the runs added for a study of the band edges with spin–orbit coupling (methods run: r²SCAN, r²SCAN+SOC) used 8.3 vCPU-minutes.", "A calculation may also rest on runs that weren't added for it."]}}